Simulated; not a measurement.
{"formula": "Ta2NbTe6", "space_group": "C2/m", "property": "optical response and colour of a metal", "method": {"name": "r²SCAN+rVV10", "program": "dft", "known_error": "In our tests on 21 metals, its reflectance near 633 nm missed the measured one by 4 percentage points in the median, but by 19 to 28 in copper, TiN and AuAl₂, and in an earlier test by 38 in VN."}, "notes": ["The spectrum is that of independent particles, without local fields or spin–orbit coupling. The free electrons' damping isn't calculated, but taken as 0.1 eV. The transitions between bands are smeared by 0.1 eV, and their lifetimes, which would smooth peaks and dips, are left out.", "A reflectance is a flat surface's at normal incidence, and the colour is that of its mirror reflection in daylight. They and ε are means over polarisations. The film is free-standing and has that mean ε, and the sunlight is AM1.5G. The sphere is far smaller than the wavelength, and a value for a range is a mean over photon energy.", "Local fields would change ε most for light polarised perpendicular to its layers.", "The lowest plasmon is taken as the first energy at which ε₁ rises through zero with an ε₂ under 2, or under 5 if that zero is sharp. The strongest peak of energy loss can lie far higher. Over 8 eV ε₁ often grazes zero, so the plasmon can be many eV wide, and another zero could have counted. Its energy hasn't been tested against measurement."], "values": {"unscreened_plasma_energy_of_free_electrons_eV": 2.23, "least_unscreened_plasma_energy_over_polarisations_eV": 1.32, "polarisation_of_plasmon_and_onset": "in the direction in which the crystal conducts best", "lowest_plasmon_eV": 19.41, "interband_onset_eV": null, "reflectance_percent": {"450 nm": 37, "550 nm": 39, "633 nm": 42, "650 nm": 42}, "permittivity_at_633_nm": {"ε1": 5.8, "ε2": 13}, "interband_ε2": {"0.5 eV": 39, "0.75 eV": 26, "1 eV": 15, "1.25 eV": 10, "1.5 eV": 9.9, "2 eV": 12, "3 eV": 10, "5 eV": 10}, "colour_CIELAB": {"L*": 69, "a*": 1, "b*": 2, "C*": 2}, "sunlight_absorbed_by_an_opaque_piece_percent": 57, "daylight_through_a_10_nm_film_percent": 37, "width_of_hyperbolic_range_eV": 0.0, "absorption_of_a_small_sphere_in_water_um2_per_um3": {"400 to 700 nm": 13, "700 to 1350 nm": 7.0}, "mean_interband_ε2_from_800_to_2500_nm": 18}, "structure": {"cell": {"a": 14.806, "b": 3.68, "c": 9.479, "beta": 111.16}, "sites": [["Ta", "4i", 0.3607, 0, 0.7092], ["Nb", "2a", 0, 0, 0], ["Te", "4i", 0.0059, 0, 0.3066], ["Te", "4i", 0.2953, 0, 0.3802], ["Te", "4i", 0.3515, 0, 0.9849]], "relaxed_in": "r²SCAN+rVV10", "starting_structure": "a calculated one, made by putting other elements into a structure from the Materials Project or the Crystallography Open Database and relaxing it with the learned potential PET-OMat"}, "ground_state": {"method": "r²SCAN+rVV10", "program": "dft", "energy_above_hull_meV_per_atom": 0, "magnetic_order": "none"}, "notes_on_the_results": {"notes": ["The free electrons' plasma energy is 2.23 eV (3.3 along b, 1.5 perpendicular to the ab plane and 1.3 along a). The plasmon is given for light polarised in the direction in which the crystal conducts best. That polarisation's ε₁ first rises through zero at 1.48 eV, but with an ε₂ of 8.3 that is too damped to count as a plasmon. The lowest zero that is sharp, or has little loss, is the plasmon at 19.41 eV.", "Up to 8 eV, the mean ε₂ of the transitions between bands has local peaks of 14 at 1.8 eV and 12 at 4.1 eV. For light polarised in the direction in which the crystal conducts best, the ε₂ of the transitions between bands is already over 1 at 0.3 eV, the lowest energy that is looked at, so no onset is given. A clear window, in which it stays under 1 just above the plasmon, is looked for only where the plasmon lies under 5 eV.", "At 633 nm, by axis, ε is 3.0 + 13i along b, 4.9 + 19i at 46° from c and 9.6 + 7.0i at 25° from a. Depending on the polarisation, the reflectance runs from 32 to 49%, a contrast of 17 points.", "Between 0.5 and 5 eV, a small sphere of it in water absorbs with its most prominent peak at 1.41 eV, where its cross-section for each volume is 8.4 μm² per μm³ and ε is −2.2 + 8.7i for the polarisation that absorbs most. By 5 eV that cross-section has risen further, to 44. The sphere's plasmon needs ε₁ near −3.5 and a small ε₂.", "From 4.89 eV to 6.53 eV, ε₁ is negative for one polarisation and positive for another, and that is the widest of several such stretches. But to count as hyperbolic it has to be larger in size than ε₂ in both, and no such range is 0.05 eV wide. Within that stretch it comes nearest at 5.58 eV, where ε is −1.6 + 7.8i at 46° from c and 2.1 + 11i at 25° from a."]}, "run_times": {"this_property": ["r²SCAN+rVV10 single point with independent-particle optics (9 atoms, 288 k-points, 82 empty bands, k·p interpolation between the k-points): 25 min on 16 vCPUs (AMD EPYC)."]}}